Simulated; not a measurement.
{"formula": "Li3LaNp2S6", "space_group": "C2/m", "property": "relaxed structure and formation energy", "method": {"name": "r²SCAN", "program": "dft", "known_error": "On compounds of Pa to Cm in our tests, with or without rVV10, it missed over 50 measured formation enthalpies by 0.07 to 0.08 eV per atom and 147 volumes by 2.2% on average."}, "notes": ["A learned potential took the relaxation's first steps, and DFT finished it. No distortion of lower symmetry was looked for, except any that an order of spins or orbitals brings, so the crystal may be unstable against one.", "The values with spin–orbit coupling rest on a further run, with no atom moved and the spins started along c. All the others leave it out. With Pa to Cm we haven't tested the coupling's effect on the formation energy against measurement, and it can differ much between functionals and between programs.", "The hull is built from a list of measured and predicted phases of these elements, in the same method. Most of those were relaxed by a learned potential and then loosely by DFT, which in a few left the potential's cell as it was.", "In our tests the cohesive energies of Th to Cm missed by up to 1 eV per atom.", "A label such as Li1 counts that element's sites, in the structure's order.", "The formation energy is relative to bcc Li, double hcp La, α-Np and orthorhombic S₈.", "Our list of phases has no other structure of this formula, so none was compared.", "A partly filled 5f shell has several states in r²SCAN, and a calculation can end in one that is up to 0.1 eV per atom above the lowest, with another gap and another ranking of the magnetic orders.", "The moments on neptunium are the spins alone, without the orbital moment, which opposes the spin and is usually as large or larger. The real moments on neptunium, and their order, may be quite different, or they may vanish.", "Neptunium has no stable isotope, so this crystal is radioactive.", "With spin–orbit coupling a gap in r²SCAN is usually too narrow, so it needn't be nearer the real one than the gap without.", "r²SCAN can choose the wrong magnetic order, or give one to a crystal that really has none."], "caution": "Some of these results are doubtful; see the notes after them.", "values": {"formation_energy_eV_per_atom": -1.961, "energy_above_hull_meV_per_atom": 41, "cohesive_energy_eV_per_atom": 4.89, "band_gap_eV": 0.93, "gap_is_direct": false, "least_direct_gap_eV": 0.97, "density_g_per_cm3": 5.14, "volume_Å3_per_atom": 22.24, "magnetic_order": "antiferromagnetic", "kind_of_order_is_decided_in_this_method": false, "net_moment_μB_per_formula_unit": 0.0, "formation_energy_with_spin_orbit_eV_per_atom": -1.931, "band_gap_with_spin_orbit_eV": 0.73, "dimensions_of_bonding": 3, "is_polar": false, "nearest_neighbours_Å": {"Li–S": 2.7, "Np–S": 2.81, "La–S": 2.87}, "neighbours": {"Li1": "6 S (2 at 2.74 and 4 at 2.83 Å) [LiS₆ octahedron, angles 85 to 95°]", "Li2": "6 S (2 at 2.70, 2 at 2.81 and 2 at 2.89 Å) [LiS₆ octahedron, angles 85 to 94°]", "La": "6 S (4 at 2.87 and 2 at 2.88 Å) [LaS₆ octahedron, angles 87 to 93°]", "Np": "6 S at 2.81 Å [NpS₆ octahedron]", "S1": "3 Li (1 at 2.74 and 2 at 2.89 Å), 2 Np at 2.81 Å and 1 La at 2.88 Å", "S2": "3 Li (1 at 2.70, 1 at 2.81 and 1 at 2.83 Å), 2 Np at 2.81 Å and 1 La at 2.87 Å"}, "shortest_distances_of_other_pairs_Å": {"Li–Np": 3.84, "Li–La": 3.89, "Li–Li": 3.98}, "lowest_mixture_of_other_formulas": [{"formula": "Np2S3", "space_group": "Pnma", "share_of_atoms": 0.417, "formation_energy_eV_per_atom": -2.181, "structure_is_from": "the Materials Project"}, {"formula": "LiLaS2", "space_group": "P2_1/c", "share_of_atoms": 0.333, "formation_energy_eV_per_atom": -2.147, "structure_is_from": "Alexandria"}, {"formula": "Li2S", "space_group": "Fm-3m", "share_of_atoms": 0.25, "formation_energy_eV_per_atom": -1.511, "structure_is_from": "the Materials Project"}], "energy_above_that_mixture_meV_per_atom": 41}, "structure": {"cell": {"a": 7.052, "b": 12.24, "c": 6.607, "beta": 110.65}, "sites": [["Li", "2a", 0, 0, 0], ["Li", "4g", 0, 0.3256, 0], ["La", "2d", 0, 0.5, 0.5], ["Np", "4h", 0, 0.1661, 0.5], ["S", "4i", 0.2433, 0, 0.7556], ["S", "8j", 0.2459, 0.1704, 0.246]], "relaxed_in": "r²SCAN", "before_relaxation": {"source": "a calculated one from the Alexandria database", "left_out_as_compressed": true, "compared_with": "the relaxed cell, which is over 3% larger"}}, "notes_on_the_results": {"notes": ["Through its 6 S, each Li shares edges with 6 Li, 2 La and 4 Np, and corners with 2 La and 4 Np. Through its 6 S, La shares edges with 6 Li and 6 Np, and corners with 6 Li. Through its 6 S, Np shares edges with 6 Li, 3 La and 3 Np, and corners with 6 Li.", "The magnetic order is undecided, since the lowest states are too close to rank with confidence.", "The gap depends on the order: in r²SCAN and on the same k-points, another state, with a net moment of 8.0 μB per formula unit, has a gap that is 0.33 eV narrower.", "Its gap is called direct or indirect in the zone of the magnetic cell, which is twice as large as the crystal's primitive cell and folds its bands. r²SCAN puts the filled 5f levels of neptunium too high and the empty ones too low, so the real gap may be much wider than r²SCAN's."]}, "run_times": {"relaxation_and_ground_state": ["The learned potential PET-OMat, first guess at the structure, which DFT may not use (12 atoms): 14 s on 4 vCPUs (AMD EPYC).", "r²SCAN single point, 7 runs (12 atoms, spin-polarised): from 51 s (36 k-points) to 2.2 min (48 k-points, light settings) on 4 vCPUs (Intel Xeon), summing to 12 min.", "r²SCAN single point, 16 runs (spin-polarised): from 11 s (24 atoms, 24 k-points, light settings) to 4.8 min (24 atoms, 96 k-points) on 16 vCPUs, summing to 16 min.", "r²SCAN relaxation (12 atoms, 80 k-points, spin-polarised, 6 steps): 72 s on 16 vCPUs (Intel Xeon).", "r²SCAN single point with band energies, 3 runs (24 atoms, spin-polarised): from 84 s (24 k-points, bands at 14 k-points) to 5.6 min (96 k-points, bands at 45 k-points) on 16 vCPUs (Intel Xeon), summing to 11 min.", "r²SCAN+SOC single point with band energies, 2 runs (24 atoms, 24 k-points): 51 min (with a search for the band edges over many further k-points) and 2.7 h (bands at 14 k-points) on 16 vCPUs.", "Together these used 65 vCPU-hours."]}}